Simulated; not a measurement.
{"formula": "La2YAg2Al7", "space_group": "R-3m", "property": "orbital make-up of the electronic states", "method": {"name": "r²SCAN, with Löwdin's projections of the states", "program": "our DFT code", "known_error": "In our tests on 61 crystals, our DFT code and VASP agreed within 0.05 eV on a centre and 1 point on a share nine times in ten, but another choice of orbitals often changes a share by 10 to 60% of itself, and typically moves a centre by 0.1 eV, or by 0.3 for an early metal's d and 0.7 for a metal's p."}, "notes": ["Our DFT code projects the states on free atoms' orbitals, made orthogonal by Löwdin's method, and our own script averages over energy, so counts and shares are approximate.", "A shell's centre is the mean energy of the middle 80% of its filled states, over all its element's atoms, and its marks are the means around their 10% and 90% points. Its count includes its share of the bonds, so a formally empty shell has one too.", "Energies are from the Fermi level, and states are counted down to −12 eV, or −17 for La 5d, Y 4d and Al 3p. A shell may have gaps between its marks, so its centre is a mean and needn't be a level. Weight in a distant band can pull a mark far out, and the centre too.", "Densities of states are of both spins, and are converged to about 5%, except beside narrow peaks and in dips. Those at the Fermi level are averaged over about 0.1 eV, so beside a steep edge they take in its tail.", "The rest of the states lies in shells that aren't named, such as most elements' outer s, or in no orbital, as between the atoms. Most metals' empty p shells aren't projected on, so their neighbours' counts and shares take in part of that weight.", "The d shells of La and Y are wide enough to take in part of the neighbours' states, so their weight in the filled states and at the Fermi level can be too high.", "The f shell of La is empty in the free atom, so its count is mixed in from other states, and its weight in the filled states and at the Fermi level depends much on the projection."], "structure": {"cell": {"a": 5.638, "c": 26.882}, "sites": [["La", "6c", 0, 0, 0.1428], ["Y", "3a", 0, 0, 0], ["Ag", "6c", 0, 0, 0.3359], ["Al", "3b", 0, 0, 0.5], ["Al", "18h", 0.1634, 0.8366, 0.253]], "relaxed_in": "r²SCAN", "starting_structure": "a calculated one from the Open Quantum Materials Database"}, "values": {"filled_shells": {"La 5d": {"electrons_per_atom": 2.5, "centre_eV": -2.05, "lower_mark_eV": -5.7, "upper_mark_eV": -0.4}, "La 4f": {"electrons_per_atom": 0.2, "centre_eV": -1.37, "lower_mark_eV": -3.9, "upper_mark_eV": -0.2}, "Y 4d": {"electrons_per_atom": 2.0, "centre_eV": -2.06, "lower_mark_eV": -6.3, "upper_mark_eV": -0.3}, "Ag 4d": {"electrons_per_atom": 9.7, "centre_eV": -5.87, "lower_mark_eV": -6.7, "upper_mark_eV": -4.7}, "Al 3p": {"electrons_per_atom": 2.2, "centre_eV": -3.06, "lower_mark_eV": -7.2, "upper_mark_eV": -0.7}}, "states_at_the_fermi_level_per_eV_per_atom": 0.33, "mean_states_per_eV_per_atom_in_ranges_from_the_fermi_level": {"−1.5 to 0 eV": 0.48, "−0.3 to 0 eV": 0.4, "0 to 0.3 eV": 0.32, "0 to 1.5 eV": 0.47}, "shares_at_the_fermi_level_percent": {"Al 3p": 36, "La 5d": 32, "Y 4d": 15, "La 4f": 3, "Ag 4d": 2, "the rest": 12}, "states_at_the_fermi_level_per_eV_per_atom_of_its_element": {"La 5d": 0.64, "La 4f": 0.055, "Y 4d": 0.59, "Ag 4d": 0.034, "Al 3p": 0.21}}, "ground_state": {"method": "r²SCAN", "program": "our DFT code", "energy_above_hull_meV_per_atom": 50, "magnetic_order": "none"}, "notes_on_the_results": {"notes": ["Within 1.5 eV of the Fermi level the density of states, per eV and atom and averaged over about 0.1 eV, is highest (0.78) at the upper end of that range. Within 1.5 eV of the Fermi level it is lowest (0.23) at +0.60 eV."]}, "run_times": {"this_property": ["Our DFT code, r²SCAN single point with density of states (12 atoms, 8×8×8 k-mesh, 14×14×14 k-mesh for the density of states): 27 s on 16 vCPUs (AMD EPYC)."]}}